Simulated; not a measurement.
{"formula": "NaCl", "space_group": "Fm-3m", "property": "sound speeds, the Debye temperature, and rough estimates of the thermal conductivity", "method": {"name": "Christoffel's equation for sound, starting from the crystal as relaxed in SCAN", "program": "VASP 6.6.1", "run_in": "SCAN", "by_quantity": ["Debye temperature, longitudinal speed of sound, transverse speed of sound: SCAN, from the elastic constants"], "in_general": "The elastic constants, from strained cells in the ground state's own method, give the speeds and the Debye temperature. Cahill's model gives the conductivity of a glass, and Slack's formula a rough one for the crystal, with no scattering calculated and the anharmonicity guessed from Poisson's ratio. In our test on 51 measured crystals, with r²SCAN's elastic constants, Slack's was typically off by a factor of 2.6, either way. The ground state's own program gives the stresses. Our own scripts fit the elastic constants to them, and apply the published formulas.", "as_run": ["VASP left the PAW compensation charge out of the functional (LNOAUGXC), except in each run's rough start in PBEsol.", "The strained cells have a finer grid for the orbitals than the relaxation had (PREC = Accurate)."]}, "structure": {"cell": {"a": 5.564}, "sites": [["Na", "4a", 0, 0, 0], ["Cl", "4b", 0.5, 0.5, 0.5]], "relaxed_in": "SCAN", "starting_structure": "a measured one from the Crystallography Open Database"}, "values": {"longitudinal_sound_speed_of_a_polycrystal_in_km/s": 4.84, "shear_sound_speed_of_a_polycrystal_in_km/s": 2.81, "Debye_mean_of_the_sound_speeds_in_km/s": 3.09, "highest_sound_speed_in_any_direction_in_km/s": 5.28, "lowest_sound_speed_in_any_direction_in_km/s": 2.49, "acoustic_impedance_of_a_polycrystal_in_MRayl": 10.8, "Debye_temperature_from_the_elastic_constants_in_K": 329, "least_lattice_thermal_conductivity_at_300_K_by_Cahill's_model_in_W/(m_K)": 0.69, "lattice_thermal_conductivity_at_300_K_by_Slack's_formula_in_W/(m_K)": 8.9}, "notes_on_the_results": {"notes": ["Sound, from the elastic constants by VASP's SCAN: in a polycrystal 4.84 km/s lengthwise and 2.81 in shear, from a bulk modulus of 28.8 GPa, a shear modulus of 17.5 GPa and a density of 2.23 g/cm³. Its acoustic impedance is 10.8 MRayl.", "The three waves' speeds in km/s are 5.28, 2.49 and 2.49 along a. Over all directions they range from 2.49 to 5.28.", "Debye temperature: 329 K, from a mean speed of 3.09 km/s, which is over the single crystal's directions and weights the slowest waves most.", "Cahill's model gives 0.69 W/(m K) at 300 K for the conductivity that its lattice would have as a glass, which is roughly the least that it could have.", "Slack's formula gives 8.9 W/(m K) at 300 K, for 2 atoms in the primitive cell and a Grüneisen parameter of 1.49, which is only guessed from Poisson's ratio, 0.25. No scattering of phonons was calculated.", "VASP left the PAW compensation charge out of the functional (LNOAUGXC), except in each run's rough start in PBEsol. The crystal was first relaxed again with that setting, which made its volume 1.2% larger. This calculation doesn't test the error that LNOAUGXC itself brings.", "The strained cells have a finer grid for the orbitals than the relaxation had (PREC = Accurate).", "Each strained cell's stress is from a further run on its relaxed atoms, which was restarted until that stress changed by under 0.004 GPa."]}, "run_times": {"this_calculation": ["VASP, SCAN single point for the elastic constants, 4 runs (2 atoms): from 32 s (5×5×5 k-mesh, light settings) to 3.8 min (432 k-points, restarted until its stress was steady) on 4 vCPUs, summing to 8.5 min.", "The learned potential PET-OMat, finite-difference Hessian to precondition DFT's relaxation for the elastic constants, 3 runs (2 atoms): 2 to 13 s each on 4 vCPUs, summing to 17 s.", "VASP, SCAN relaxation for the elastic constants (2 atoms, 5×5×5 k-mesh, 3 steps): 2.1 min on 4 vCPUs (Intel Xeon).", "VASP, SCAN relaxation in a fixed cell for the elastic constants, 2 runs (2 atoms, 432 k-points, 1 step): 74 s to 2.3 min each on 4 vCPUs (Intel Xeon).", "Together these used 58 vCPU-minutes."]}}